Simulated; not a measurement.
{"formula": "Pd7SnAs2", "space_group": "I4/mmm", "property": "Bader charges", "method": {"name": "r²SCAN, with Bader's analysis of the density", "program": "our DFT code", "known_error": "In our tests on over 100 crystals, our DFT code's and VASP's mean charges of an element differed by 0.01 e in the median, and by about 0.3 e at most, in perchlorates, where our DFT code's match a calculation with all the electrons."}, "notes": ["Sites are numbered by element in the order of the structure's list, and are given only where an element's atoms differ by 0.05 e or more.", "A Bader charge is not an oxidation state: in a salt it's usually smaller, and in an alloy it also counts how the atoms share the space.", "Our own script averages the atoms' charges, and gives any maximum of the density on a bond between two like atoms of a non-metal or metalloid to those atoms.", "Electrons between the atoms, as in an electride, count as an atom's unless the density has a maximum there.", "The values leave out spin–orbit coupling."], "values": {"mean_charges_e": {"Pd": -0.15, "Sn": 0.82, "As": 0.12}, "charges_of_unlike_sites_e": {"Pd1": -0.3, "Pd2": -0.03, "Pd3": -0.18}, "mean_basin_volumes_Å3": {"Pd": 17.0, "Sn": 16.1, "As": 14.8}}, "structure": {"cell": {"a": 4.057, "c": 19.985}, "sites": [["Pd", "2a", 0, 0, 0], ["Pd", "4d", 0, 0.5, 0.25], ["Pd", "8g", 0, 0.5, 0.1], ["Sn", "2b", 0, 0, 0.5], ["As", "4e", 0, 0, 0.1727]], "relaxed_in": "r²SCAN", "starting_structure": "a calculated one from the Alexandria database"}, "ground_state": {"method": "r²SCAN", "program": "our DFT code", "energy_above_hull_meV_per_atom": 18, "magnetic_order": "none"}, "run_times": {"this_property": ["Our DFT code, r²SCAN single point with Bader charges (10 atoms, 576 k-points): 50 s on 4 vCPUs (AMD EPYC)."]}}